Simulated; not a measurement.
{"formula": "BeSe", "space_group": "F-43m", "property": "band gap under pressure", "method": {"name": "r²SCAN, from cells of slightly less and more volume with the shape and atoms relaxed, at 0 K", "program": "dft", "known_error": "In our tests of r²SCAN on nine mostly stiff crystals without moments, the gap's dE/d ln V was on average 1.0 eV from the measured one and its dE/dP 7 meV per GPa, though a soft crystal's error per GPa can be many times that."}, "notes": ["The remaining notes are on the crystal's structure and ground state.", "The gap in r²SCAN is typically 20 to 30% too narrow, by our tests."], "values": {"gap_slope_with_pressure_meV_per_GPa": -25.8, "gap_slope_with_log_volume_eV": 2.05, "least_direct_gap_slope_with_log_volume_eV": -7.91, "hydrostatic_bulk_modulus_GPa": 79.7}, "measured": ["The measured bulk modulus is 92.2 GPa (quoted by Rai et al., Fizika i Tekhnika Poluprovodnikov, 2014).", "Crystals usually soften as they warm, so a modulus that is measured at room temperature tends to lie below the true one at 0 K.", "Measured: bulk modulus 92 GPa (zincblende).", "Measured: bulk modulus 92.2 GPa (zinc blende (B3), powder, 300 K)."], "structure": {"cell": {"a": 5.163}, "sites": [["Be", "4a", 0, 0, 0], ["Se", "4c", 0.25, 0.25, 0.25]], "relaxed_in": "r²SCAN", "starting_structure": "a calculated one from the Materials Project"}, "ground_state": {"method": "r²SCAN", "program": "dft", "energy_above_hull_meV_per_atom": 0, "band_gap_eV": 3.13, "magnetic_order": "none"}, "notes_on_the_results": {"notes": ["With 2% less and more volume (steps of 0.02 in ln V), and the shape and atoms relaxed, the pressure changes by +1.65 and −1.53 GPa, which is a bulk modulus of 79.7 GPa.", "The r²SCAN gap changes by −42 meV when squeezed and by +40 meV when stretched, so dE/d ln V is 2.05 eV and dE/dP is −25.8 meV per GPa.", "The least direct gap changes by +160 meV when squeezed and by −157 meV when stretched, so its dE/d ln V is −7.91 eV and its dE/dP is 99.3 meV per GPa."]}, "run_times": {"this_property": ["r²SCAN relaxation in a fixed cell, 3 runs (2 atoms, 10×10×10 k-mesh, 1 step): 2 to 3 s each on 4 vCPUs (AMD EPYC), summing to 8 s.", "r²SCAN single point with band energies, 3 runs (2 atoms, bands at 29 k-points): from 1 s (7×7×7 k-mesh) to 2 s (6×6×6 k-mesh) on 4 vCPUs (AMD EPYC), summing to 4 s.", "Together these used 48 vCPU-seconds."]}}